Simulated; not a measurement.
{"material": "amorphous Hf₅₉Ge₂₂Ta₁₉ oxide", "family": "optical oxide films and glasses", "design": {"base": "Hf", "second": "Ta", "second_percent": 19, "third": "Ge", "third_percent": 22, "fourth": null, "fourth_percent": 0}, "nominal_atomic_percent": {"Ge": 7.11, "Hf": 19.06, "O": 67.69, "Ta": 6.14}, "method": "One cell of this glass, which learned potentials quenched from the melt and DFT then relaxed. One cell's values scatter about the glass's. Springs kept the hot anions from pairing. So fast a quench leaves more disorder than a real glass has, and the composition may really crystallise or unmix. VASP then calculated the cells in r²SCAN+rVV10 at one k-point, without spin. A cell counts as relaxed if no force is over 0.15 eV/Å. A learned potential proposes how the ions follow a strain or a field, and directions in which it slides are pinned. That can leave one cell's modulus a fifth too high. The moduli are Voigt's averages, an upper bound. Neighbours are counted within 1.32 times the cation's usual distance to its three nearest anions, and their means are over the cations. The mean bond length averages each kind of bond's median. The formation energy is from the elements' crystals and molecules, whose runs had their own cutoff and k-meshes, with no correction. The electrons' responses are plain r²SCAN's. The spectrum is of independent electrons on a finer mesh, with the empty bands raised by HSE06's shift. Tauc's line is fitted where α is 30,000 to 200,000 per cm, and no gap is given where it ends well below the cells' lowest transitions. The index is at 633 nm, from ε∞ in a finite field, with that spectrum's dispersion.", "check_against_measurements": {"summary": "Against measurements on dense films and bulk glasses of oxides and oxynitrides, this method's mean error, and its root-mean-square error in a change, were: density 1% low and 5% (45 cases); Young's modulus 18% low and 21% (29 cases); index 1% high and 3% (34 cases); dielectric constant κ 3% low and 37% (76 cases); Tauc gap 13% low and 23% (31 cases, and 1 with no value). Over amorphous materials of all sorts, they were 1% high and 2% for 50 bond lengths, and 1% high and 13% for 53 coordination numbers. No formation energy or thermal conductivity was compared.", "properties": {"density": {"bar": "met", "least_change_taken_as_resolved": "12%"}, "Young's modulus": {"bar": "missed, with an error in a change of 21% (23% among films), against a bar of 11% and 64% for predicting no change", "least_change_taken_as_resolved": "26%"}, "refractive index": {"bar": "missed, with an error in a change of 4.1% among films, against a bar of 3.5% and 19% for predicting no change", "least_change_taken_as_resolved": "7%"}, "dielectric constant κ": {"bar": "missed, with an error in a change of 37% (45% among films), against a bar of 15% and 90% for predicting no change", "least_change_taken_as_resolved": "57%"}, "Tauc gap": {"bar": "missed, with an error in a change of 23%, against a bar of 9% and 39% for predicting no change", "least_change_taken_as_resolved": "26%"}, "mean bond length": {"bar": "missed, with an error in a change of 2.7% among films, against a bar of 2% and 22% for predicting no change", "least_change_taken_as_resolved": "4%"}, "mean coordination number": {"bar": "missed, with an error in a change of 13% (15% among films), against a bar of 10% and 69% for predicting no change", "least_change_taken_as_resolved": "17%"}}}, "atoms_in_the_cell": {"Ge": 7, "Hf": 19, "O": 67, "Ta": 6}, "density_g_per_cm3": 7.835, "youngs_modulus_gpa": 117.476, "mean_coordination": 5.594, "mean_bond_length_angstrom": 2.025, "formation_energy_ev_per_atom": -3.143, "static_dielectric_constant": 16.159, "refractive_index": 2.01, "tauc_gap_ev": 5.07, "bulk_modulus_gpa": 90.261, "shear_modulus_gpa": 45.779, "electronic_dielectric_constant": 3.917, "hse06_gap_between_levels_at_gamma_ev": 5.118, "failures": [], "structure_from_the_learned_potential": {"cubic_cell_side_angstrom": 10.915, "positions_angstrom": {"Ge": [[5.041, 5.952, 8.984], [10.656, 5.936, 0.655], [5.867, 7.692, 1.293], [8.459, 4.622, 2.34], [0.297, 2.462, 7.21], [5.127, 10.856, 4.984], [7.165, 2.831, 7.693]], "Hf": [[4.909, 4.525, 1.208], [0.166, 0.45, 4.157], [9.469, 3.31, 10.011], [10.718, 9.012, 1.74], [2.644, 8.678, 0.614], [10.392, 5.517, 7.257], [2.853, 2.543, 3.758], [5.086, 7.311, 4.154], [8.28, 8.533, 10.37], [10.581, 0.062, 9.957], [8.965, 7.304, 4.67], [3.509, 1.382, 10.788], [3.732, 1.85, 7.501], [8.816, 2.528, 5.065], [6.075, 2.031, 2.46], [7.727, 10.164, 3.242], [1.351, 6.102, 3.587], [5.539, 3.755, 5.306], [4.906, 9.55, 9.473]], "O": [[1.832, 1.698, 7.077], [3.099, 4.644, 0.481], [7.578, 3.792, 6.263], [9.849, 1.675, 0.351], [2.928, 8.642, 9.214], [1.331, 7.573, 1.857], [3.366, 5.547, 8.741], [6.834, 2.499, 4.303], [0.526, 7.165, 7.766], [8.229, 6.046, 3.313], [0.599, 10.184, 8.317], [8.934, 10.286, 8.731], [7.329, 7.202, 0.591], [9.511, 4.909, 8.855], [5.032, 2.446, 0.724], [4.701, 0.943, 3.599], [7.646, 2.829, 9.325], [5.45, 3.025, 7.392], [9.217, 3.477, 3.398], [6.582, 9.555, 10.426], [0.724, 2.237, 3.313], [4.625, 3.543, 3.168], [6.637, 9.37, 7.488], [0.113, 5.337, 2.232], [6.243, 5.574, 7.709], [2.96, 7.337, 4.123], [0.904, 9.43, 0.001], [6.159, 8.666, 2.749], [1.013, 4.135, 8.08], [7.828, 1.34, 6.865], [5.14, 6.346, 2.291], [10.422, 1.302, 5.921], [8.656, 6.337, 6.472], [4.524, 7.902, 0.181], [5.637, 5.265, 10.439], [0.629, 3.518, 0.03], [9.098, 8.703, 3.065], [4.57, 0.331, 6.533], [2.162, 4.4, 3.957], [2.253, 0.38, 4.454], [0.957, 6.0, 10.319], [1.419, 1.0, 10.701], [6.847, 10.53, 5.002], [7.083, 0.462, 1.911], [9.042, 0.668, 3.949], [4.455, 9.235, 4.778], [9.052, 9.15, 5.922], [3.074, 2.802, 9.35], [2.214, 9.011, 6.227], [10.356, 1.935, 8.698], [3.802, 10.334, 0.167], [3.794, 2.798, 5.58], [5.105, 5.619, 5.11], [10.808, 6.484, 4.928], [8.273, 7.587, 8.624], [2.985, 9.458, 2.436], [9.87, 7.486, 0.531], [10.258, 3.69, 6.246], [6.935, 3.881, 1.83], [0.583, 9.302, 3.91], [5.349, 7.649, 8.517], [2.614, 2.057, 1.699], [6.832, 7.634, 5.328], [0.218, 0.14, 2.072], [9.173, 4.774, 0.665], [4.453, 0.61, 9.028], [9.38, 9.941, 0.394]], "Ta": [[2.08, 4.493, 9.748], [7.033, 7.273, 7.275], [2.493, 9.354, 4.227], [1.567, 8.695, 7.906], [8.149, 10.331, 7.035], [0.662, 1.957, 1.318]]}}, "structure_relaxed_by_dft": {"cubic_cell_side_angstrom": 10.868, "positions_angstrom": {"Ge": [[5.03, 5.929, 8.951], [10.612, 5.93, 0.656], [5.849, 7.66, 1.268], [8.428, 4.625, 2.326], [0.288, 2.424, 7.191], [5.125, 10.821, 4.974], [7.124, 2.875, 7.663]], "Hf": [[4.876, 4.504, 1.217], [0.17, 0.422, 4.17], [9.387, 3.306, 9.985], [10.69, 8.982, 1.749], [2.637, 8.611, 0.567], [10.361, 5.472, 7.176], [2.846, 2.496, 3.752], [5.087, 7.284, 4.136], [8.261, 8.52, 10.333], [10.533, 0.074, 9.936], [8.942, 7.279, 4.661], [3.48, 1.362, 10.75], [3.713, 1.855, 7.474], [8.774, 2.502, 5.027], [6.064, 2.018, 2.424], [7.703, 10.117, 3.203], [1.349, 6.069, 3.575], [5.509, 3.738, 5.264], [4.891, 9.516, 9.398]], "O": [[1.815, 1.639, 7.041], [3.07, 4.653, 0.483], [7.545, 3.801, 6.208], [9.797, 1.687, 0.386], [2.921, 8.613, 9.162], [1.326, 7.504, 1.836], [3.352, 5.531, 8.695], [6.807, 2.47, 4.276], [0.525, 7.108, 7.732], [8.158, 6.027, 3.318], [0.556, 10.136, 8.277], [8.875, 10.246, 8.728], [7.328, 7.165, 0.598], [9.47, 4.848, 8.774], [4.992, 2.44, 0.722], [4.678, 0.941, 3.58], [7.573, 2.81, 9.308], [5.407, 3.05, 7.363], [9.181, 3.439, 3.345], [6.535, 9.499, 10.404], [0.717, 2.23, 3.349], [4.621, 3.528, 3.173], [6.629, 9.349, 7.454], [0.033, 5.339, 2.262], [6.265, 5.546, 7.711], [2.959, 7.3, 4.101], [0.896, 9.395, 10.86], [6.128, 8.653, 2.724], [1.022, 4.096, 8.011], [7.776, 1.368, 6.849], [5.126, 6.318, 2.286], [10.331, 1.225, 5.937], [8.628, 6.313, 6.448], [4.505, 7.828, 0.145], [5.625, 5.254, 10.414], [0.625, 3.525, 0.041], [9.071, 8.654, 3.048], [4.576, 0.325, 6.534], [2.173, 4.379, 3.904], [2.256, 0.369, 4.438], [0.944, 5.999, 10.257], [1.403, 1.012, 10.671], [6.847, 10.492, 4.978], [7.056, 0.451, 1.867], [9.017, 0.66, 3.907], [4.449, 9.197, 4.762], [9.046, 9.115, 5.903], [3.039, 2.785, 9.316], [2.199, 8.969, 6.196], [10.3, 1.926, 8.69], [3.784, 10.274, 0.156], [3.761, 2.781, 5.566], [5.087, 5.611, 5.112], [10.772, 6.419, 4.938], [8.269, 7.566, 8.594], [2.953, 9.407, 2.393], [9.837, 7.486, 0.517], [10.226, 3.638, 6.175], [6.907, 3.864, 1.809], [0.578, 9.237, 3.912], [5.318, 7.625, 8.441], [2.599, 2.039, 1.708], [6.829, 7.619, 5.293], [0.237, 0.142, 2.082], [9.117, 4.784, 0.637], [4.431, 0.621, 8.996], [9.333, 9.929, 0.439]], "Ta": [[2.06, 4.48, 9.7], [7.025, 7.257, 7.249], [2.503, 9.294, 4.196], [1.541, 8.653, 7.868], [8.14, 10.322, 7.0], [0.64, 1.976, 1.351]]}}, "run_times": ["melt and quench on the learned potential PET-MAD-S 1.6 (with VASP's single points, to correct its pressure), 6 runs (99 atoms): 6,702 to 9,359 s each on 4 vCPUs (AMD EPYC).", "r²SCAN+rVV10 relaxation in VASP, 6 runs (99 atoms): 515 to 2,202 s each on 16 vCPUs (AMD EPYC, Intel Xeon).", "r²SCAN response to a field in VASP, 4 runs (99 atoms): 994 to 2,669 s each on 16 vCPUs (AMD EPYC, Intel Xeon).", "r²SCAN+rVV10 force constants in VASP, 4 runs (99 atoms): 903 to 2,038 s each on 16 vCPUs (AMD EPYC, Intel Xeon).", "r²SCAN+rVV10 elastic constants in VASP, 6 runs (99 atoms): 2,076 to 3,115 s each on 16 vCPUs (AMD EPYC, Intel Xeon).", "HSE06 levels in VASP, 4 runs (99 atoms): 216 to 459 s each on 16 vCPUs (AMD EPYC).", "r²SCAN optical spectrum in VASP, 4 runs (99 atoms): 481 to 1,182 s each on 16 vCPUs (AMD EPYC, Intel Xeon)."]}